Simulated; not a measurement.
{"formula": "Ag5Al4", "space_group": "I4/mmm", "property": "Bader charges", "method": {"name": "r²SCAN, with Bader's analysis of the density", "program": "our DFT code", "known_error": "In our tests on over 100 crystals, our DFT code's and VASP's mean charges of an element differed by 0.01 e in the median, and by about 0.3 e at most, in perchlorates, where our DFT code's match a calculation with all the electrons."}, "notes": ["Sites are numbered by element in the order of the structure's list, and are given only where an element's atoms differ by 0.05 e or more.", "A Bader charge is not an oxidation state: in a salt it's usually smaller, and in an alloy it also counts how the atoms share the space.", "Our own script averages the atoms' charges, and gives any maximum of the density on a bond between two like atoms of a non-metal or metalloid to those atoms.", "Electrons between the atoms, as in an electride, count as an atom's unless the density has a maximum there."], "caution": "The crystal's structure or ground state is in some doubt; see the notes after the results.", "values": {"mean_charges_e": {"Ag": -0.64, "Al": 0.8}, "charges_of_unlike_sites_e": {"Ag1": -0.86, "Ag2": -0.58}, "mean_basin_volumes_Å3": {"Ag": 19.5, "Al": 12.5}}, "structure": {"cell": {"a": 8.754, "c": 3.851}, "sites": [["Ag", "2a", 0, 0, 0], ["Ag", "8i", 0.3251, 0, 0], ["Al", "8h", 0.3346, 0.3346, 0]], "relaxed_in": "r²SCAN", "starting_structure": "a calculated one from the Alexandria database"}, "ground_state": {"method": "r²SCAN", "program": "our DFT code", "energy_above_hull_meV_per_atom": 55, "magnetic_order": "none"}, "notes_on_the_results": {"notes": ["The remaining notes are on the crystal's structure and ground state.", "The crystal's relaxation began in space group Immm with 9 atoms in the primitive cell, and ended within 0.03 Å of the higher symmetry of space group I4/mmm.", "Another structure of this formula, one from Alexandria in space group P-1, lies 33 meV per atom below the crystal."]}, "run_times": {"this_property": ["Our DFT code, r²SCAN single point with Bader charges (9 atoms, 640 k-points): 38 s on 4 vCPUs (Intel Xeon)."]}}